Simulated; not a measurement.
{"formula": "RbCuGaF6", "space_group": "C2", "property": "lattice thermal conductivity", "of": {"temperature_K": 600}, "method": {"name": "the phonons' Boltzmann equation with three-phonon, four-phonon and isotope scattering but none by spins, and wave-like tunnelling between branches, on forces from r²SCAN", "program": "The DFT code, phono3py 4.13 and FourPhonon 1.3, with our own scripts for the force constants", "known_error": "In our tests near 300 K, some in PBEsol, crystals that were too anharmonic for this method or had imaginary modes came out at 0.3 to 4 times the measured value."}, "notes": ["The crystal is taken as perfectly ordered, and any mixing of its elements on one kind of site, as in a solid solution, would usually lower the conductivity, and greatly if their masses differ widely.", "The forces are those of the ferromagnetic state that was calculated, at 0 K. Heat that the spins carry is left out, and so is their scattering of phonons. That scattering would lower the lattice's part, above all where the spins are disordered. In our test at 300 K, MnF₂, MnO and MnTe, and NiO and Fe₂O₃ with a U, came out at 0.7 to 1.4 times their measured conductivities, but Cr₂O₃ at 3.4 times.", "An element's sites are numbered in the order in which the structure lists them.", "Wavevectors q are in the reciprocal axes of the conventional cell. After ≡ comes the shortest equivalent one.", "The remaining notes are on the crystal's structure and ground state.", "r²SCAN can choose the wrong magnetic order, or give one to a crystal that really has none."], "caution": "Some of these results are doubtful; see the notes after them.", "structure": {"cell": {"a": 5.408, "b": 8.853, "c": 6.088, "beta": 92.11}, "sites": [["Rb", "2a", 0, 0, 0], ["Cu", "2b", 0, 0.6798, 0.5], ["Ga", "2b", 0, 0.3426, 0.5], ["F", "4c", 0.118, 0.5117, 0.6753], ["F", "4c", 0.1572, 0.2114, 0.6961], ["F", "4c", 0.1973, 0.83, 0.658]], "relaxed_in": "r²SCAN", "starting_structure": "a calculated one from the Alexandria database"}, "values": {"conductivity_W_per_m_K": null}, "ground_state": {"method": "r²SCAN", "program": "dft", "energy_above_hull_meV_per_atom": 33, "magnetic_order": "ferromagnetic", "kind_of_order_is_decided_in_this_method": false}, "notes_on_the_results": {"notes": ["The conductivity isn't settled, since at 600 K the calculated widths of its phonons are on average 14.4% of their frequencies, and we trust this perturbation theory only up to 8%. The fitted force constants give no imaginary phonon.", "The solution itself came to 0.88 W/(m K), as a mean over directions. That and the figures below may be far off, and count as no values. In our tests, crystals that were too anharmonic mostly came out at 0.4 to 0.9 times their measured conductivities, but CuI at 4 times. The force constants were fitted to the forces in 158 randomly displaced supercells, with Born charges found by perturbation theory with PBEsol+U, on the crystal as relaxed in that, with a U of 7 eV on Cu.", "By direction, the solution came to 0.98 W/(m K) along a, 1.11 along b and 0.55 along c.", "The heat capacity is 2.45 MJ/(m³ K). In displacements as large as classical thermal motion's, the cubic forces are 30% of the harmonic ones. The strongest bonds set that figure, which says little of a loosely held atom. Over all the modes, most of which carry little heat, the phonons' widths are on average 14.4% of their frequencies. Four-phonon collisions make 26% of the scattering of those that carry the heat.", "Half of the heat is carried by phonons below 40 cm⁻¹, and nine tenths below 185, in a spectrum that reaches 558. Half is carried by free paths of over 3.3 nm, in modes that hold 1.1% of the heat capacity. Half is carried by phonons that are faster than 1.9 km/s, and half by those that live longer than 1.7 ps. These medians follow whichever modes still carry the heat, so more scattering can raise them. Those figures are of the mean over directions. In the worst one, half of the heat is carried by modes that hold 0.42% of the heat capacity, and the carriers' velocities have a median component that way of 1.3 km/s, and their lifetimes a median of 2.1 ps. In the best, those are 0.72%, 1.6 km/s and 1.5 ps.", "By frequency, in steps of 50 cm⁻¹ from zero, the shares of the heat are 62, 22, 4, 2, 4 and 1%, with 4% above 300. By branch, counted from the lowest at each wavevector, the first 6 carry 20, 30, 28, 3, 2 and 2%, and the other 21 together 16%.", "These are the 8 modes with the largest shares of the heat on this mesh of 1,134 wavevectors, each with its number of equivalent wavevectors, its frequency, speed and lifetime, and their joint share: branch 3 at q = (0, 1/7, 0), ×2, 25 cm⁻¹, 4.6 km/s, 12 ps, 4.2%; branch 2 at q = (1/9, 0, 0), ×2, 14 cm⁻¹, 2.3 km/s, 24 ps, 2.9%; branch 3 at q = (1/9, 1/7, 0), ×4, 38 cm⁻¹, 4.1 km/s, 4.5 ps, 2.8%; branch 3 at q = (1/9, 0, 0), ×2, 31 cm⁻¹, 4.3 km/s, 5.9 ps, 2.7%; branch 3 at q = (0, 0, 1/9), ×2, 20 cm⁻¹, 3.2 km/s, 8.0 ps, 1.7%; branch 2 at q = (0, 1/7, 1/9), ×4, 17 cm⁻¹, 2.1 km/s, 12 ps, 1.7%; branch 3 at q = (0, 1/7, 1/9), ×4, 31 cm⁻¹, 4.0 km/s, 2.9 ps, 1.6%; branch 2 at q = (0, 1/7, 0), ×2, 14 cm⁻¹, 2.4 km/s, 13 ps, 1.2%. The modes nearest Γ also stand for the longer waves that the mesh misses, so their shares, and those of the lowest frequencies, depend on the mesh. The four-phonon rates are sampled at random, so the lifetime and share of a mode that is scattered mostly that way can be far off.", "It would be 21% higher without four-phonon scattering, the same with one isotope of each element, and the same by relaxation times. Tunnelling between modes gives 49% of it, or 0.44 W/(m K), which is left out of the shares of the heat above. Our own correction for the longest sound waves, which phono3py's mesh samples poorly, gives 6% of the conductivity. In grains of 100 nm, whose walls scatter every phonon, it is 0.84 W/(m K), or 95% as much. That includes 0.44 W/(m K) of tunnelling, which was calculated again with the walls' scattering added to the modes' widths. Of the heat in those grains, tunnelling aside, half is carried below 43 cm⁻¹ and nine tenths below 202, and the lowest three branches carry 76%. With tunnelling, the conductivity within such a grain is 0.94 W/(m K) along a, 1.06 along b and 0.52 along c. Tunnelling isn't calculated again for the mean values without four-phonon scattering and with one isotope of each element, but is held at 0.44 W/(m K).", "By the fitted force constants, the lowest optical mode at Γ is 74 cm⁻¹, moving the atoms mostly along b, with 72% of its kinetic energy on Rb and 16% on F; and the lowest mode of the waves that double the cell, at q = (1, 0, 1/2) ≡ (0, 1, 1/2), is 18 cm⁻¹, with 52% of its kinetic energy on F (34% on F2 and 14% on F3), 17% on Rb, 17% on Ga and 14% on Cu. Under 40 cm⁻¹ the fit can be off by tens of cm⁻¹, and can hide a weak instability. A mode can be low because its atoms are heavy, so these shares needn't show which atom is held most loosely.", "At 600 K its phonons are strongly damped. Heat then also shifts their frequencies, which is left out, and can change the value by a third or more.", "A separate calculation of its harmonic spectrum, by frozen waves, found no imaginary mode at its own wavevectors.", "The remaining notes are on the crystal's structure and ground state.", "The crystal lies 33 meV per atom above another structure of this formula, one built by analogy with a form of RbCuAlF₆, in space group Pnma.", "The magnetic order is undecided, since the lowest states are too close to rank with confidence.", "Without a U, the gap in r²SCAN of a compound with moments on an open d shell can be several times too narrow."]}, "run_times": {"this_property": ["Drawing of randomly displaced supercells: 1 s on 4 vCPUs (Intel Xeon).", "r²SCAN single point, 160 runs (spin-polarised): from 5 s (27 atoms, 12 k-points) to 43 s (45 atoms, 16 k-points) on 16 vCPUs, summing to 45 min.", "r²SCAN single point, 2 runs (27 atoms, 2×2×2 k-mesh, spin-polarised): 31 to 36 s each on 4 vCPUs (Intel Xeon).", "PBEsol+U single point, 5 runs (9 atoms, spin-polarised): from 8 s (45 k-points, light settings) to 26 s (252 k-points) on 4 vCPUs (Intel Xeon), summing to 79 s.", "PBEsol+U search for the lowest filling of the orbitals, 2 runs (9 atoms, 3×3×3 k-mesh, spin-polarised, light settings): 8 to 26 s each on 4 vCPUs (Intel Xeon).", "PBEsol+U relaxation (9 atoms, 60 k-points, spin-polarised, 6 steps): 36 s on 4 vCPUs (Intel Xeon).", "PBEsol+U single point with band energies (9 atoms, 252 k-points, bands at 136 k-points, spin-polarised): 21 s on 16 vCPUs (Intel Xeon).", "PBEsol+U single point with band energies (9 atoms, 252 k-points, bands at 21 k-points, spin-polarised): 31 s on 4 vCPUs (Intel Xeon).", "PBEsol+U DFPT permittivity and Born charges with their ground state (9 atoms, 60 k-points, further k-points of its own for the field's response, spin-polarised): 29 s on 16 vCPUs (Intel Xeon).", "phono3py and FourPhonon, phonon Boltzmann transport with three-phonon scattering and randomly sampled four-phonon processes, after a fit of force constants to given forces (9 atoms, 1,134 three-phonon q-points): 5.0 min on 16 vCPUs (AMD EPYC).", "Together these used 14 vCPU-hours."]}}